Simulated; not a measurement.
{"material": "amorphous Al₈₁Hf₁₄Zr₅ oxide", "family": "amorphous high-κ oxides", "design": {"base": "Al", "second": "Hf", "second_percent": 14, "third": "Zr", "third_percent": 5, "fourth": null, "fourth_percent": 0, "nitrogen": 0}, "nominal_atomic_percent": {"Al": 31.21, "Hf": 5.39, "O": 61.46, "Zr": 1.93}, "method": "One cell of this glass, which learned potentials quenched from the melt and DFT then relaxed. One cell's values scatter about the glass's. Springs kept the hot anions from pairing. So fast a quench leaves more disorder than a real glass has, and the composition may really crystallise or unmix. VASP then calculated the cells in r²SCAN+rVV10 at one k-point, without spin. A cell counts as relaxed if no force is over 0.15 eV/Å. A learned potential proposes how the ions follow a strain or a field, and directions in which it slides are pinned. That can leave one cell's modulus a fifth too high. The moduli are Voigt's averages, an upper bound. Neighbours are counted within 1.32 times the cation's usual distance to its three nearest anions, and their means are over the cations. The mean bond length averages each kind of bond's median. The formation energy is from the elements' crystals and molecules, whose runs had their own cutoff and k-meshes, with no correction. The electrons' responses are plain r²SCAN's. The spectrum is of independent electrons on a finer mesh, with the empty bands raised by HSE06's shift. Tauc's line is fitted where α is 30,000 to 200,000 per cm, and no gap is given where it ends well below the cells' lowest transitions. The index is at 633 nm, from ε∞ in a finite field, with that spectrum's dispersion.", "check_against_measurements": {"summary": "Against measurements on dense films and bulk glasses of oxides and oxynitrides, this method's mean error, and its root-mean-square error in a change, were: density 1% low and 5% (45 cases); Young's modulus 18% low and 21% (29 cases); index 1% high and 3% (34 cases); dielectric constant κ 3% low and 37% (76 cases); Tauc gap 13% low and 23% (31 cases, and 1 with no value). Over amorphous materials of all sorts, they were 1% high and 2% for 50 bond lengths, and 1% high and 13% for 53 coordination numbers. No formation energy or thermal conductivity was compared.", "properties": {"density": {"bar": "met", "least_change_taken_as_resolved": "12%"}, "Young's modulus": {"bar": "missed, with an error in a change of 21% (23% among films), against a bar of 11% and 64% for predicting no change", "least_change_taken_as_resolved": "26%"}, "refractive index": {"bar": "missed, with an error in a change of 4.1% among films, against a bar of 3.5% and 19% for predicting no change", "least_change_taken_as_resolved": "7%"}, "dielectric constant κ": {"bar": "missed, with an error in a change of 37% (45% among films), against a bar of 15% and 90% for predicting no change", "least_change_taken_as_resolved": "57%"}, "Tauc gap": {"bar": "missed, with an error in a change of 23%, against a bar of 9% and 39% for predicting no change", "least_change_taken_as_resolved": "26%"}, "mean bond length": {"bar": "missed, with an error in a change of 2.7% among films, against a bar of 2% and 22% for predicting no change", "least_change_taken_as_resolved": "4%"}, "mean coordination number": {"bar": "missed, with an error in a change of 13% (15% among films), against a bar of 10% and 69% for predicting no change", "least_change_taken_as_resolved": "17%"}}}, "atoms_in_the_cell": {"Al": 32, "Hf": 5, "O": 62, "Zr": 2}, "density_g_per_cm3": 4.275, "youngs_modulus_gpa": 154.807, "mean_coordination": 5.0, "mean_bond_length_angstrom": 1.896, "formation_energy_ev_per_atom": -3.307, "static_dielectric_constant": 10.101, "refractive_index": 1.76, "tauc_gap_ev": 5.576, "bulk_modulus_gpa": 112.294, "shear_modulus_gpa": 60.936, "electronic_dielectric_constant": 3.042, "hse06_gap_between_levels_at_gamma_ev": 5.419, "failures": [], "structure_from_the_learned_potential": {"cubic_cell_side_angstrom": 10.45, "positions_angstrom": {"Al": [[7.359, 1.692, 7.127], [2.438, 6.826, 3.37], [5.157, 8.601, 9.904], [4.442, 3.52, 6.219], [7.09, 3.631, 4.888], [9.295, 4.971, 6.589], [10.042, 5.564, 4.025], [7.684, 7.412, 2.571], [10.227, 3.942, 9.464], [5.36, 0.705, 0.864], [4.964, 1.32, 4.07], [1.61, 3.675, 7.214], [6.111, 6.044, 0.039], [4.788, 8.16, 2.274], [1.085, 4.806, 1.858], [10.107, 8.595, 3.798], [1.622, 1.554, 9.699], [7.301, 4.115, 8.444], [0.782, 6.836, 0.137], [2.065, 1.73, 5.119], [9.41, 9.168, 1.061], [9.028, 9.863, 8.441], [0.546, 1.073, 2.434], [7.303, 7.238, 7.873], [2.908, 6.725, 8.527], [5.784, 5.224, 2.516], [1.606, 6.705, 6.028], [1.569, 9.142, 8.211], [2.913, 2.282, 1.983], [3.57, 5.659, 1.12], [5.267, 1.203, 8.592], [9.22, 3.012, 3.216]], "Hf": [[8.445, 1.752, 10.268], [9.967, 0.621, 5.993], [5.183, 6.601, 5.137], [2.878, 9.154, 5.036], [7.995, 0.559, 3.213]], "O": [[4.491, 1.6, 2.377], [10.389, 6.108, 5.776], [4.138, 5.944, 2.898], [4.598, 2.704, 7.78], [1.774, 1.296, 1.033], [9.425, 1.8, 1.736], [9.912, 4.412, 2.512], [3.58, 0.712, 4.958], [7.955, 1.038, 5.578], [5.901, 4.895, 9.114], [7.101, 6.053, 1.563], [9.206, 7.051, 3.42], [6.815, 2.219, 8.89], [10.432, 2.219, 9.787], [7.525, 2.647, 3.438], [3.252, 5.519, 9.791], [5.128, 4.579, 0.982], [3.298, 8.474, 3.132], [8.88, 9.496, 4.692], [5.456, 2.748, 4.999], [9.15, 10.199, 10.14], [2.175, 5.571, 7.32], [9.854, 1.49, 3.979], [4.993, 9.474, 1.193], [10.448, 9.6, 7.494], [4.952, 5.151, 6.41], [4.748, 7.11, 0.754], [1.456, 7.629, 9.2], [5.681, 10.275, 9.552], [2.143, 8.27, 6.789], [1.165, 7.91, 4.329], [2.15, 0.149, 8.878], [9.8, 7.605, 0.596], [8.483, 3.805, 9.765], [1.975, 6.557, 1.507], [0.747, 2.155, 6.363], [8.949, 4.296, 4.883], [8.157, 5.682, 7.773], [2.763, 3.286, 5.837], [1.245, 10.444, 5.09], [1.336, 5.408, 3.582], [0.495, 5.085, 0.111], [8.829, 1.088, 7.924], [6.206, 0.07, 3.979], [4.398, 1.854, 10.245], [6.623, 7.448, 9.503], [5.962, 0.541, 7.032], [6.397, 5.095, 4.129], [10.389, 4.199, 7.729], [1.798, 2.068, 3.363], [7.842, 8.918, 7.642], [0.029, 9.771, 2.398], [4.805, 8.757, 5.579], [6.728, 7.348, 6.197], [6.11, 7.663, 3.384], [2.641, 3.961, 1.458], [4.065, 8.003, 8.677], [7.992, 9.105, 2.096], [3.132, 6.784, 5.071], [7.059, 1.128, 1.232], [7.434, 3.453, 6.735], [2.212, 3.079, 8.845]], "Zr": [[4.16, 3.717, 9.513], [6.675, 9.478, 5.837]]}}, "structure_relaxed_by_dft": {"cubic_cell_side_angstrom": 10.441, "positions_angstrom": {"Al": [[7.348, 1.693, 7.118], [2.439, 6.817, 3.37], [5.154, 8.599, 9.904], [4.441, 3.517, 6.218], [7.086, 3.614, 4.877], [9.274, 4.956, 6.582], [10.031, 5.553, 4.021], [7.684, 7.403, 2.568], [10.223, 3.932, 9.454], [5.353, 0.705, 0.862], [4.958, 1.309, 4.078], [1.606, 3.677, 7.201], [6.116, 6.039, 0.036], [4.785, 8.158, 2.278], [1.085, 4.798, 1.857], [10.101, 8.593, 3.807], [1.623, 1.557, 9.686], [7.294, 4.114, 8.438], [0.788, 6.826, 0.135], [2.056, 1.728, 5.114], [9.404, 9.158, 1.059], [9.027, 9.852, 8.439], [0.545, 1.071, 2.434], [7.297, 7.237, 7.862], [2.912, 6.721, 8.51], [5.787, 5.219, 2.512], [1.599, 6.69, 6.019], [1.577, 9.135, 8.204], [2.914, 2.274, 1.975], [3.569, 5.66, 1.121], [5.25, 1.2, 8.577], [9.206, 3.01, 3.197]], "Hf": [[8.429, 1.752, 10.251], [9.95, 0.629, 5.991], [5.175, 6.593, 5.13], [2.869, 9.146, 5.034], [7.984, 0.56, 3.204]], "O": [[4.488, 1.596, 2.386], [10.377, 6.091, 5.772], [4.136, 5.945, 2.898], [4.587, 2.703, 7.774], [1.77, 1.291, 1.028], [9.418, 1.799, 1.727], [9.903, 4.412, 2.504], [3.573, 0.711, 4.975], [7.948, 1.054, 5.567], [5.895, 4.893, 9.109], [7.104, 6.048, 1.56], [9.196, 7.048, 3.431], [6.801, 2.222, 8.875], [10.42, 2.209, 9.771], [7.511, 2.642, 3.421], [3.254, 5.526, 9.785], [5.122, 4.575, 0.987], [3.295, 8.466, 3.135], [8.865, 9.491, 4.686], [5.46, 2.732, 5.009], [9.137, 10.191, 10.136], [2.172, 5.559, 7.316], [9.842, 1.494, 3.973], [4.976, 9.47, 1.196], [0.006, 9.597, 7.49], [4.957, 5.147, 6.412], [4.757, 7.105, 0.76], [1.459, 7.623, 9.19], [5.67, 10.276, 9.551], [2.138, 8.257, 6.782], [1.165, 7.898, 4.334], [2.165, 0.16, 8.852], [9.794, 7.592, 0.597], [8.48, 3.804, 9.752], [1.975, 6.55, 1.508], [0.747, 2.159, 6.358], [8.938, 4.286, 4.871], [8.15, 5.683, 7.768], [2.764, 3.284, 5.828], [1.231, 10.435, 5.069], [1.335, 5.401, 3.577], [0.502, 5.075, 0.111], [8.813, 1.084, 7.921], [6.199, 0.066, 3.972], [4.385, 1.861, 10.252], [6.618, 7.451, 9.495], [5.952, 0.544, 7.024], [6.388, 5.081, 4.128], [10.374, 4.189, 7.719], [1.801, 2.064, 3.357], [7.84, 8.913, 7.636], [0.024, 9.76, 2.401], [4.802, 8.742, 5.56], [6.731, 7.342, 6.185], [6.111, 7.651, 3.38], [2.642, 3.956, 1.455], [4.065, 8.002, 8.673], [7.984, 9.095, 2.09], [3.128, 6.768, 5.071], [7.051, 1.121, 1.227], [7.441, 3.458, 6.725], [2.201, 3.087, 8.84]], "Zr": [[4.15, 3.723, 9.511], [6.674, 9.466, 5.833]]}}, "run_times": ["melt and quench on the learned potential PET-MAD-S 1.6 (with VASP's single points, to correct its pressure), 6 runs (96 to 104 atoms): 2,673 to 6,581 s each on 4 vCPUs (AMD EPYC, Intel Xeon).", "r²SCAN+rVV10 relaxation in VASP, 6 runs (96 to 104 atoms): 238 to 463 s each on 16 vCPUs (AMD EPYC, Intel Xeon).", "r²SCAN response to a field in VASP, 4 runs (96 to 101 atoms): 1,015 to 1,148 s each on 16 vCPUs (AMD EPYC).", "r²SCAN+rVV10 force constants in VASP, 4 runs (96 to 101 atoms): 435 to 530 s each on 16 vCPUs (AMD EPYC, Intel Xeon).", "r²SCAN+rVV10 elastic constants in VASP, 6 runs (96 to 104 atoms): 572 to 1,373 s each on 16 vCPUs (AMD EPYC, Intel Xeon).", "HSE06 levels in VASP, 4 runs (96 to 101 atoms): 77 to 168 s each on 16 vCPUs (AMD EPYC).", "r²SCAN optical spectrum in VASP, 4 runs (96 to 101 atoms): 394 to 507 s each on 16 vCPUs (AMD EPYC)."]}